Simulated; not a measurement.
{"formula": "NbFeNiAl", "space_group": "F-43m", "property": "magnetic moments under pressure", "method": {"name": "r²SCAN, from cells of slightly less and more volume with the shape and atoms relaxed, at 0 K", "program": "dft", "known_error": "In our tests of r²SCAN on three strongly magnetic metals, the net moment's fall with pressure was within 12% of the measured one in two of them, but three times too small in YFe₂, and in 29 crystals whose d ln m/d ln V was 1 or more, another meta-GGA found no magnetic order in half, and typically differed by a factor of two in the rest."}, "notes": ["The remaining notes are on the crystal's structure and ground state.", "r²SCAN puts the magnetic metals Cr, Fe and Co too low in energy beside many of their compounds, so one that has been made can seem unstable, most of all where that element is among its competing phases.", "r²SCAN can give a metal moments that are too large, or that the real one lacks, and can choose the wrong order."], "caution": "The crystal's structure or ground state is in some doubt; see the notes after the results.", "structure": {"cell": {"a": 5.962}, "sites": [["Nb", "4a", 0, 0, 0], ["Fe", "4c", 0.25, 0.25, 0.25], ["Ni", "4d", 0.75, 0.75, 0.75], ["Al", "4b", 0.5, 0.5, 0.5]], "relaxed_in": "r²SCAN", "starting_structure": "a calculated one from the Open Quantum Materials Database"}, "values": {"log_moment_slope_with_log_volume": 0.74, "hydrostatic_bulk_modulus_GPa": 190}, "ground_state": {"method": "r²SCAN", "program": "dft", "energy_above_hull_meV_per_atom": 39, "magnetic_order": "ferromagnetic", "kind_of_order_is_decided_in_this_method": false}, "notes_on_the_results": {"notes": ["With 2% less and more volume (steps of 0.02 in ln V), and the shape and atoms relaxed, in the same magnetic order, the pressure changes by +3.97 and −3.62 GPa, which is a bulk modulus of 190 GPa.", "The integral of the spin density's size, which is 0.62 μB per atom, changes by −1.25% when squeezed and by +1.69% when stretched, so d ln m/d ln V is 0.74. The net moment doesn't change.", "The remaining notes are on the crystal's structure and ground state.", "The magnetic order is undecided, since the lowest states are too close to rank with confidence."]}, "run_times": {"this_property": ["r²SCAN relaxation in a fixed cell, 3 runs (4 atoms, 16×16×16 k-mesh, spin-polarised, 1 step): 6 to 12 s each on 16 vCPUs, summing to 26 s."]}}